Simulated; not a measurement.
{"formula": "Mn3Zr3S8", "space_group": "R-3m", "property": "magnetic moments under pressure", "method": {"name": "r²SCAN, from cells of slightly less and more volume with the shape and atoms relaxed, at 0 K", "program": "dft", "known_error": "In our tests of r²SCAN on three strongly magnetic metals, the net moment's fall with pressure was within 12% of the measured one in two of them, but three times too small in YFe₂, and in 29 crystals whose d ln m/d ln V was 1 or more, another meta-GGA found no magnetic order in half, and typically differed by a factor of two in the rest."}, "notes": ["The remaining notes are on the crystal's structure and ground state.", "Without a U, r²SCAN can turn an insulating sulfide or selenide with moments into a metal, as r²SCAN did GaV₄S₈ in our tests, though most such metals had no gap in HSE06 either.", "r²SCAN can give a metal moments that are too large, or that the real one lacks, and can choose the wrong order."], "structure": {"cell": {"a": 7.415, "c": 18.555}, "sites": [["Mn", "3a", 0, 0, 0], ["Mn", "6c", 0, 0, 0.3765], ["Zr", "9d", 0.5, 0, 0.5], ["S", "6c", 0, 0, 0.247], ["S", "18h", 0.1587, 0.8413, 0.0846]], "relaxed_in": "r²SCAN", "starting_structure": "a calculated one from the Alexandria database"}, "values": {"log_moment_slope_with_log_volume": 0.46, "hydrostatic_bulk_modulus_GPa": 77.9}, "ground_state": {"method": "r²SCAN", "program": "dft", "energy_above_hull_meV_per_atom": 31, "magnetic_order": "ferrimagnetic"}, "notes_on_the_results": {"notes": ["With 2% less and more volume (steps of 0.02 in ln V), and the shape and atoms relaxed, in the same magnetic order, the pressure changes by +1.62 and −1.49 GPa, which is a bulk modulus of 77.9 GPa. Each 1% of volume changes a by 0.32% and c by 0.37%.", "The integral of the spin density's size, which is 1.05 μB per atom, changes by −0.92% when squeezed and by +0.93% when stretched, so d ln m/d ln V is 0.46. The net moment changes by +0.028 and −0.036 μB per formula unit."]}, "run_times": {"this_property": ["r²SCAN relaxation in a fixed cell, 5 runs (14 atoms, 7×7×7 k-mesh, spin-polarised): from 22 s (2 steps) to 57 s (4 steps) on 16 vCPUs (Intel Xeon), summing to 3.4 min."]}}